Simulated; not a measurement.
{"formula": "C12H10Cl2CsN2O4", "space_group": "P-1", "property": "point defect", "of": {"defect": "Cs vacancy"}, "method": {"name": "r²SCAN+rVV10 supercell at one k-point, searched from several starting structures in PBEsol, corrected for its size, and set against HSE06's band edges", "program": "VASP 6.6.1, with our DFT code for the band edges and the permittivity, and pydefect 0.10.1 for the correction"}, "notes": ["Charges from +3 to −1 were calculated, in a supercell of 124 atoms whose images lie 11.9 Å apart. There, at one mean-value k-point, away from Γ, VASP relaxed eight defect structures with PBEsol, and then, with r²SCAN+rVV10, the best at each charge that the defect held. A relaxation stops, often at its first step in the second functional, once it is predicted to gain under 4 meV more in the first or 8 meV in the second, and that gain is counted. One that runs out of steps may have up to 50 meV left. The size correction (after Kumagai and Oba) uses a static permittivity of 3.8 to 6.5 by axis, from our DFT code's perturbation theory with r²SCAN. That functional gives this crystal a direct gap of only 0.53 eV, so the permittivity is a rough one, from a coarse k-mesh that avoids the points of high symmetry."], "caution": "Some of these results are doubtful; see the notes after them.", "values": {"stable_charges": null, "transition_levels": null, "formation_energy_with_fermi_level_at_valence_band_top_eV": null, "formation_energy_with_fermi_level_in_mid_gap_eV": null}, "structure": {"cell": {"a": 5.947, "b": 10.595, "c": 12.365, "alpha": 108.86, "beta": 92.58, "gamma": 90.78}, "sites": [["Cs", "2i", 0.252, 0.4687, 0.1254], ["C", "2i", 0.2289, 0.0425, 0.9828], ["C", "2i", 0.21, 0.6124, 0.4448], ["C", "2i", 0.2315, 0.9269, 0.879], ["C", "2i", 0.2453, 0.014, 0.0899], ["C", "2i", 0.2417, 0.7995, 0.8825], ["C", "2i", 0.2551, 0.1266, 0.1902], ["C", "2i", 0.2566, 0.8848, 0.0939], ["C", "2i", 0.2579, 0.1625, 0.5456], ["C", "2i", 0.2572, 0.7701, 0.9903], ["C", "2i", 0.2702, 0.8605, 0.1998], ["C", "2i", 0.3885, 0.7226, 0.4922], ["C", "2i", 0.4221, 0.2792, 0.5841], ["O", "2i", 0.1841, 0.3475, 0.8607], ["O", "2i", 0.2158, 0.159, 0.9807], ["O", "2i", 0.275, 0.6546, -0.0076], ["O", "2i", 0.4001, 0.3721, 0.6725], ["N", "2i", 0.2614, 0.2211, 0.2703], ["N", "2i", 0.2791, 0.8421, 0.2872], ["H", "2i", 0.088, 0.6164, 0.5091], ["H", "2i", 0.1178, 0.624, 0.3703], ["H", "2i", 0.1207, 0.1752, 0.6034], ["H", "2i", 0.1917, 0.1493, 0.4585], ["H", "2i", 0.2015, 0.2588, 0.8657], ["H", "2i", 0.2504, 0.3475, 0.7899], ["H", "2i", 0.2836, 0.5138, 0.4195], ["H", "2i", 0.3147, 0.8211, 0.5125], ["H", "2i", 0.3474, 0.0718, 0.5418], ["H", "2i", 0.4664, 0.7203, 0.5736], ["Cl", "2i", 0.2265, 0.9627, 0.7536], ["Cl", "2i", 0.2422, 0.6634, 0.7618]], "relaxed_in": "r²SCAN+rVV10", "starting_structure": "a measured one from the Crystallography Open Database"}, "ground_state": {"method": "r²SCAN+rVV10", "program": "our DFT code", "energy_above_hull_meV_per_atom": 339, "magnetic_order": "none"}, "notes_on_the_results": {"notes": ["The band edges are HSE06's, by our DFT code, 0.8 eV apart. Aligned by the mean electrostatic potential, HSE06's valence-band top lies 0.08 eV below r²SCAN+rVV10's, and its conduction-band bottom 0.17 eV above r²SCAN+rVV10's, whose gap is 0.52 eV with the supercell's settings. Unless it is said below, a deep level stays put while those edges move, so its depth changes by that edge's shift.", "The defect's levels aren't settled, since at a charge of +1 a run didn't finish or didn't settle.", "The study goes on without counting those runs of the defect, so none of the numbers below is settled. That leaves no calculated state at a charge of +1, though one there may be stable. It may lie far lower, so any formation energy below may be far too high, and any charge beyond those that were calculated is a guess. As the Fermi level rises through the gap, the defect's charge goes from 0 to −1. (0/−1) isn't settled: at a charge of 0, no state was found that holds its hole, but with a calculated band mass of 2.9 free-electron masses that would be bound too tightly for a hydrogen-like model. It isn't known whether the defect can turn positive.", "At a charge of −1, its 7 nearest O (at first 2.95 to 3.45 Å away) move by up to 0.3 Å outwards, and its 5 nearest H (at first 3.09 to 3.60 Å away) move by up to 0.1 Å outwards and 0.4 Å inwards.", "Formation energy, not settled: 1.88 eV with the Fermi level in mid-gap (2.02 eV or less at the valence-band top and 1.50 eV at the conduction-band bottom), with a chemical potential, counted from the element at 0 K, of −3.31 eV for Cs, in equilibrium with elemental C, solid CO₂ from the Materials Project, solid CsCl from the Materials Project, solid H₂O from the Materials Project, solid NH₄Cl from the Materials Project and solid NH₄HCO₃ from the Materials Project. By these energies the crystal can't form from Cl₂, H₂, N₂ and O₂ at 1000 K and 1 bar (−1.20 eV for Cl, −0.71 eV for H, −1.03 eV for N and −1.10 eV for O), so, of the growths that its competing phases allow, the one that needs the least of those gases is taken, whether or not it is the best. These energies put the crystal 339 meV per atom above its competing phases of other formulas, so it is taken as level with them, which narrows the chemical potentials' range or fixes them.", "At a charge of +1 at least one starting structure didn't settle, or rearranged the whole cell, and is left out.", "These further numbers aren't settled. With a calculated band mass of 2.9 free-electron masses, a hydrogen-like model would bind the hole at a charge of 0 by roughly 1.7 eV, though it doesn't hold for so tight an orbit.", "The remaining notes are on the crystal's structure and ground state.", "At its size, the gap in r²SCAN+rVV10 is typically 20 to 40% too narrow, by our tests, and can be under half the real one."], "on_the_method": {"known_error": "This sort of defect wasn't checked systematically, but donors' levels deeper than 0.1 eV were 0.4 eV from measured ones on average, and anion vacancies' 0.6 eV; formation energies were 0.5 eV off for Schottky and Frenkel pairs, nearly all in halides, and a like calculation of neutral oxygen vacancies was 0.8 eV off."}}, "run_times": {"this_property": ["Our DFT code, r²SCAN single point, 2 runs (62 atoms): 10 s (16 k-points) and 26 s (60 k-points) on 16 vCPUs (AMD EPYC).", "Our DFT code, r²SCAN single point with band energies, 2 runs (62 atoms, 36 k-points): 38 s (bands at 58 k-points) and 1.7 min (bands at 112 k-points) on 16 vCPUs.", "Our DFT code, HSE06 single point with band energies (62 atoms, 12 k-points, bands at 3 k-points): 3.9 min on 32 vCPUs (Intel Xeon).", "Our DFT code, r²SCAN single point with band energies (62 atoms, 30 k-points, bands at 4 k-points): 26 s on 16 vCPUs (Intel Xeon).", "Our DFT code, r²SCAN DFPT permittivity and Born charges with their ground state (62 atoms, 12 k-points): 6.7 min on 16 vCPUs (AMD EPYC).", "Our DFT code, r²SCAN DFPT Γ-point phonons with their ground state (62 atoms, 12 k-points): 5.0 min on 16 vCPUs (Intel Xeon).", "pydefect, finite-size charge corrections, 6 runs: 2 to 3 s each on 4 vCPUs (AMD EPYC), summing to 15 s.", "Its runs, timed or not, include those on the perfect crystal, and any on an element, but not those behind its hull of competing phases."]}}